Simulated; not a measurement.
{"reaction": "[Au(iPr-fmd)]2 → 2 Au(iPr-fmd)", "what": "Splitting the dimer of (N,N'-diisopropylformamidinato)gold, in the gas", "ligands": {"iPr-fmd": "N,N'-diisopropylformamidinato"}, "about": "Each species is calculated as one uncharged molecule in vacuum, in its lowest form found, whatever its form in a real solid, liquid or vapour. Molecules are chosen to fill series, and some have never been made.", "series": ["Splitting the dimer of M(iPr-fmd), in the gas", "Splitting the dimer of AuZ, in the gas"], "method": {"program": "The DFT code, in Gaussian basis sets, with all electrons and scalar relativity (X2C).", "structures": "Shapes, conformers and spins were searched with the learned potential OrbMol-v2. The lowest few of each spin were then relaxed in PBE0-D3(BJ), which also gave the harmonic vibrations. That used x2c-TZVPPall on C and H, and the energies' basis on other atoms.", "energies": "Single points on those structures, each with a search for lower electronic states, in x2c-TZVPPall (quadruple zeta from K on) with added diffuse functions, and with no counterpoise correction. Open shells are unrestricted, and so is a singlet where that lowers it. Each species has the spin that is lowest in ωB97M-V, which is the main method. ωB97M(2) is a double hybrid. Its second-order term can fail badly for a partly filled d shell, above all in the first row.", "thermal_terms": "An ideal gas at 1 bar, of rigid rotors with PBE0-D3(BJ)'s unscaled harmonic vibrations. The entropy of modes under about 100 cm⁻¹ is damped by Grimme's formula. Only one conformer counts, so entropies and free energies of floppy molecules are rough. All the methods share these terms, and the spin–orbit shift.", "charges_and_bond_orders": "Intrinsic charges and spin populations come from the DFT code's own form of intrinsic atomic orbitals, and bond orders are Wiberg–Mayer indices in similar orbitals.", "spin_orbit_coupling": "Its shift is that of self-consistent two-component PBE0, in a triple-zeta basis with spin–orbit core potentials on heavy atoms. A light degenerate radical has its first-order lowering instead, and a free F, Cl or Br atom has its hydride's shift plus that lowering (an atom's from the DFT code's built-in PBE atom)."}, "check_against_measurements": "This reaction counts as unchecked, as the check had too few cases like it. On 20 measured enthalpies of splitting dimers (halides of Li, Na, K, Al, Ga, In, Sn and Fe, and Al2Me6), ωB97M-V is off by a mean of 5 kJ/mol (3.1%), and passes the marks that were set beforehand.", "check_of_the_search": "Of 139 random reactions that were searched again, with 2.5 times the effort and other random starts, 0 of 263 species and 2 of 32 saddles came out over 4 kJ/mol lower. The largest fall in a barrier was 41 kJ/mol (13%). The reaction enthalpies moved by a mean of 0.1 kJ/mol (0.04%). That leaves out 1 whose repeat hadn't ended.", "products_less_reactants": {"enthalpy_at_298_K_kJ_per_mol": {"ωB97M-V": 512.8, "PBE0-D3(BJ)": 520.2, "r²SCAN-D4": 526.5, "ωB97M(2)": 548.8}, "agreement": "The 4 values agree on its sign. They span 36 kJ/mol, or 7% of ωB97M-V's.", "its_parts_kJ_per_mol": {"ωB97M-V electronic energy": 519.7, "spin–orbit shift": 6.2, "PBE0-D3(BJ) zero-point energy": -14.5, "heating to 298 K": 1.4}, "PBE0-D3(BJ)_entropy_at_298_K_J_per_mol_K": 255, "ωB97M-V_Gibbs_energy_at_1_bar_kJ_per_mol": {"298 K": 437, "500 K": 384, "700 K": 333}, "D3(BJ)_dispersion's_part_of_PBE0's_value_kJ_per_mol": 35.9}, "ceilings_on_the_rate": {"method": "A rough ceiling, as no path was searched: the equilibrium constant, times the rate at which the two products would rejoin if every collision of hard spheres 5 Å across did so, and at most kT/h. A barrier to rejoining, a change of spin or the need to line up makes the real rate lower, perhaps by powers of ten. It's the forward rate alone, in the high-pressure limit, so a small molecule at a reactor's pressure can be far slower, and a surface far faster. The rates aren't checked against measurements, and an error of 10 kJ/mol changes one 8-fold at 300 °C. The methods share their entropies, whose error can be tenfold too, and isn't in the spread.", "200 °C": {"log10_of_the_rate_per_s": {"ωB97M-V": -34.0, "PBE0-D3(BJ)": -34.8, "r²SCAN-D4": -35.5, "ωB97M(2)": -38.0}, "spread_across_methods_in_powers_of_ten": 4.0, "in_ωB97M-V": {"set_by": "the products' parting", "ΔH_kJ_per_mol": 511, "log10_of_the_prefactor_of_exp(−ΔH/RT)_per_s": 22.4}}, "300 °C": {"log10_of_the_rate_per_s": {"ωB97M-V": -24.2, "PBE0-D3(BJ)": -24.8, "r²SCAN-D4": -25.4, "ωB97M(2)": -27.4}, "spread_across_methods_in_powers_of_ten": 3.3, "in_ωB97M-V": {"set_by": "the products' parting", "ΔH_kJ_per_mol": 510, "log10_of_the_prefactor_of_exp(−ΔH/RT)_per_s": 22.3}}, "400 °C": {"log10_of_the_rate_per_s": {"ωB97M-V": -17.2, "PBE0-D3(BJ)": -17.8, "r²SCAN-D4": -18.3, "ωB97M(2)": -20.0}, "spread_across_methods_in_powers_of_ten": 2.8, "in_ωB97M-V": {"set_by": "the products' parting", "ΔH_kJ_per_mol": 509, "log10_of_the_prefactor_of_exp(−ΔH/RT)_per_s": 22.3}}}, "species": [{"species": "[Au(iPr-fmd)]2", "name": "(N,N'-diisopropylformamidinato)gold dimer", "formula": "C14H30Au2N4", "spin": "singlet", "spins_tried": ["singlet", "quintet"], "starts_relaxed": {"by the learned potential": 102, "by DFT, until clearly higher": 2}, "in_PBE0-D3(BJ)": {"bonds_to_the_centre": [{"ligand": "iPr-fmd", "count": 2, "binds": "bridging", "distances_Å": {"Au–N": [2.031, 2.031]}, "sum_of_those_bonds'_orders": 0.9, "ligand's_intrinsic_charge_e": -0.38}], "angles_degrees": {"N–Au–N": [170]}, "distance_between_the_centres_Å": 2.741, "bond_order_between_the_centres": 0.07, "centre's_charge_e": {"intrinsic": 0.38, "Bader": 0.34}, "dipole_moment_D": 0.01, "highest_filled_level_eV": -5.31, "orbital_gap_eV": 5.02, "zero_point_energy_kJ_per_mol": 1144.6, "entropy_at_298_K_J_per_mol_K": 712, "strongest_harmonic_infrared_bands_[cm⁻¹,km/mol]": [[1168, 170], [1430, 332], [1684, 1283], [3119, 275], [3132, 192]], "atoms_Å": "Au 0.000 0.000 0.000; C 2.187 2.647 -0.345; C 2.304 1.787 0.901; C 3.322 0.675 0.711; N 1.006 1.233 1.262; C 0.507 1.551 2.436; N -0.630 1.170 2.976; C -0.955 1.671 4.304; C -2.234 2.491 4.265; C -1.066 0.523 5.293; H 3.155 3.079 -0.611; H 1.472 3.457 -0.195; H 1.838 2.041 -1.185; H 2.641 2.424 1.729; H 3.003 0.013 -0.099; H 3.419 0.075 1.617; H 4.302 1.084 0.455; H 1.120 2.223 3.045; H -0.136 2.327 4.627; H -2.475 2.883 5.256; H -2.140 3.328 3.571; H -3.067 1.867 3.930; H -1.866 -0.157 4.986; H -0.137 -0.047 5.333; H -1.295 0.893 6.294; Au -1.885 -0.084 1.987; C -5.195 -0.813 1.359; C -4.169 -1.904 1.104; C -4.009 -2.806 2.317; N -2.888 -1.323 0.728; C -2.392 -1.636 -0.448; N -1.260 -1.248 -0.992; C -0.939 -1.741 -2.324; C -0.826 -0.586 -3.306; C 0.337 -2.566 -2.293; H -6.162 -1.244 1.625; H -5.322 -0.182 0.478; H -4.864 -0.176 2.184; H -4.521 -2.517 0.264; H -3.641 -2.224 3.167; H -3.290 -3.602 2.118; H -4.964 -3.256 2.595; H -3.003 -2.310 -1.056; H -1.761 -2.390 -2.650; H -0.601 -0.952 -4.310; H -1.752 -0.012 -3.340; H -0.023 0.088 -2.996; H 1.173 -1.947 -1.956; H 0.241 -3.406 -1.604; H 0.574 -2.952 -3.287"}}, {"species": "Au(iPr-fmd)", "name": "(N,N'-diisopropylformamidinato)gold", "formula": "C7H15AuN2", "spin": "singlet", "spins_tried": ["singlet", "triplet"], "starts_relaxed": {"by the learned potential": 46, "by DFT, until clearly higher": 5}, "in_PBE0-D3(BJ)": {"bonds_to_the_centre": [{"ligand": "iPr-fmd", "count": 1, "binds": "by 1 of its 2 possible donor atoms", "distances_Å": {"Au–N": [1.991, 2.968]}, "sum_of_those_bonds'_orders": 0.84, "relaxed_force_constant_N_per_m": 231, "ligand's_intrinsic_charge_e": -0.35}], "centre's_charge_e": {"intrinsic": 0.36, "Bader": 0.31}, "dipole_moment_D": 1.76, "highest_filled_level_eV": -5.83, "orbital_gap_eV": 3.04, "zero_point_energy_kJ_per_mol": 565.0, "entropy_at_298_K_J_per_mol_K": 484, "strongest_harmonic_infrared_bands_[cm⁻¹,km/mol]": [[1144, 71], [1339, 70], [1365, 117], [1709, 625], [3125, 85]], "atoms_Å": "Au 0.000 0.000 0.000; C 1.871 2.327 -4.078; C 2.731 1.826 -2.928; C 3.665 0.715 -3.388; N 1.880 1.334 -1.869; C 1.998 1.844 -0.712; N 1.363 1.396 0.398; C 1.190 2.279 1.537; C 1.097 1.476 2.819; C 0.002 3.217 1.376; H 2.491 2.689 -4.901; H 1.239 1.517 -4.449; H 1.220 3.139 -3.750; H 3.350 2.665 -2.567; H 4.306 1.056 -4.204; H 4.298 0.376 -2.567; H 3.081 -0.139 -3.739; H 2.678 2.687 -0.515; H 2.104 2.885 1.582; H 1.025 2.136 3.685; H 0.205 0.843 2.801; H 1.968 0.831 2.937; H -0.923 2.636 1.325; H 0.085 3.798 0.457; H -0.071 3.907 2.219"}}], "notes_on_the_results": {"remarks": ["The dimer is bridged by 2 iPr-fmd."]}, "run_times": ["search over shapes, conformers and spins, with the learned potential OrbMol-v2, 2 runs (25 to 50 atoms): 95 to 630 s each on 4 vCPUs (Intel Xeon).", "PBE0-D3(BJ) relaxations and vibrations, in the DFT code (50 atoms): 110 s on one H200.", "single points in four functionals, with PBE0's charges and bond orders, in the DFT code (50 atoms): 662 s on 32 vCPUs (AMD EPYC).", "PBE0-D3(BJ) relaxations and vibrations, in the DFT code (25 atoms): 845 s on 16 vCPUs (AMD EPYC).", "single points in four functionals, with PBE0's charges and bond orders, in the DFT code (25 atoms): 591 s on 16 vCPUs (AMD EPYC).", "PBE0 single points without and with spin–orbit coupling, in the DFT code (50 atoms): 99 s on 16 vCPUs (AMD EPYC).", "PBE0 single points without and with spin–orbit coupling, in the DFT code (25 atoms): 57 s on 8 vCPUs (AMD EPYC)."]}